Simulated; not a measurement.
{"formula": "Pd8GaAs2", "space_group": "Immm", "property": "relaxed structure and formation energy", "method": {"name": "r²SCAN", "program": "dft", "known_error": "On alloys and other crystals with few anions or none in our tests, it missed measured formation enthalpies by 0.05 eV per atom and volumes by 1.5% on average. Its competing phases and elements may have used any of our builds. Put on one zero, their energies agreed within 0.13 meV per atom in nine of ten, but about one magnetic run in fifty ended in another state."}, "notes": ["A learned potential took the relaxation's first steps, and DFT finished it. No distortion of lower symmetry was looked for, except any that an order of spins or orbitals brings, so the crystal may be unstable against one.", "The hull is built from a list of measured and predicted phases of these elements, in the same method. Most of those were relaxed by a learned potential and then loosely by DFT, which in a few left the potential's cell as it was.", "In our tests the cohesive energies of 22 transition metals missed by 0.4 eV per atom on average, and a compound carries its elements' errors in proportion.", "The states at the Fermi level are averaged over about 0.1 eV.", "A label such as Pd1 counts that element's sites, in the structure's order.", "Our list of phases has no other structure of this formula, so none was compared."], "structure": {"cell": {"a": 3.953, "b": 7.195, "c": 11.831}, "sites": [["Pd", "4g", 0, 0.3088, 0], ["Pd", "4i", 0, 0, 0.1329], ["Pd", "8l", 0, 0.2206, 0.3339], ["Ga", "2b", 0, 0.5, 0.5], ["As", "4j", 0.5, 0, 0.3204]], "relaxed_in": "r²SCAN", "before_relaxation": {"source": "a calculated one from the Alexandria database", "space_group": "Immm", "cell": {"a": 3.989, "b": 7.255, "c": 11.937}, "sites": [["Pd", "4g", 0, 0.3086, 0], ["Pd", "4i", 0, 0, 0.1338], ["Pd", "8l", 0, 0.2205, 0.3339], ["Ga", "2b", 0, 0.5, 0.5], ["As", "4j", 0.5, 0, 0.3202]]}}, "values": {"formation_energy_eV_per_atom": -0.403, "energy_above_hull_meV_per_atom": 52, "cohesive_energy_eV_per_atom": 4.16, "band_gap_eV": 0.0, "states_at_fermi_level_per_eV_per_atom": 0.34, "unenhanced_sommerfeld_coefficient_mJ_per_K2_per_mol_of_atoms": 0.79, "density_g_per_cm3": 10.57, "volume_Å3_per_atom": 15.3, "magnetic_order": "none", "dimensions_of_bonding": 3, "is_polar": false, "nearest_neighbours_Å": {"Pd–As": 2.53, "Pd–Ga": 2.53}, "neighbours": {"Pd1": "2 As at 2.53 Å, 7 Pd (2 at 2.72, 1 at 2.75 and 4 at 2.80 Å) and 2 Ga at 2.97 Å", "Pd2": "2 Ga at 2.53 Å, 8 Pd (2 at 2.72, 4 at 2.85 and 2 at 2.86 Å) and 2 As at 2.97 Å", "Pd3": "3 As (2 at 2.54 and 1 at 2.71 Å), 8 Pd at 2.80 to 3.17 Å and 1 Ga at 2.81 Å", "Ga": "12 Pd (4 at 2.53, 4 at 2.81 and 4 at 2.97 Å) [cuboctahedron]", "As": "10 Pd at 2.53 to 2.97 Å"}, "shortest_distances_of_other_pairs_Å": {"Ga–Ga": 3.95}, "lowest_mixture_of_other_formulas": [{"formula": "Pd5GaAs", "space_group": "P4/mmm", "share_of_atoms": 0.636, "formation_energy_eV_per_atom": -0.504, "structure_is_from": "the Materials Project"}, {"formula": "Pd3As", "space_group": "I-4", "share_of_atoms": 0.364, "formation_energy_eV_per_atom": -0.368, "structure_is_from": "the Materials Project"}], "energy_above_that_mixture_meV_per_atom": 52}, "notes_on_the_results": {"notes": ["Through its 2 As, Pd1 shares an edge with 1 Pd, and corners with 16 Pd (Pd–As–Pd 67 to 165°). Through its 2 As, Pd2 shares edges with 2 Pd, and corners with 14 Pd (Pd–As–Pd 60 to 129°). Through its 3 As, Pd3 shares edges with 4 Pd, and corners with 19 Pd (Pd–As–Pd 60 to 173°). That count leaves out Ga.", "The formation energy is relative to fcc Pd (ferromagnetic in r²SCAN, unlike the real metal; the moments lower that metal by about 10 meV per Pd atom), α-Ga and black As (not its usual form).", "No lower state came from starting with parallel spins."]}, "run_times": {"relaxation_and_ground_state": ["The learned potential PET-MAD, first guess at the structure, which DFT may not use (11 atoms): 12 s on 4 vCPUs (AMD EPYC).", "r²SCAN single point, 5 runs (11 atoms): from 23 s (48 k-points, spin-polarised) to 58 s (540 k-points) on 4 vCPUs (Intel Xeon), summing to 3.0 min.", "r²SCAN relaxation, 2 runs (11 atoms): 20 s (240 k-points, 6 steps) and 30 s (540 k-points, 5 steps) on 16 vCPUs (Intel Xeon).", "r²SCAN single point with band energies (11 atoms, 300 k-points, bands at 192 k-points): 24 s on 16 vCPUs (Intel Xeon).", "Together these used 32 vCPU-minutes."]}}